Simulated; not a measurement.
{"formula": "Cs2Ni(SO4)2·6H2O", "space_group": "P2_1/c", "property": "infrared spectrum", "method": {"name": "r²SCAN+U (U = 2.4 eV on Ni), from the harmonic vibrations at Γ and the Born charges, with those charges from Berry phases, and with the electronic permittivity in HSE06", "program": "dft", "known_error": "In our tests of r²SCAN on 200 measured infrared and Raman lines of 41 crystals, half of the frequencies were within 1.6% and nine in ten within 7%, soft ones worst, but no intensity was compared with a measurement; none of those tests was on a magnet."}, "notes": ["In our tests HSE06's electronic permittivity was 5% below the measured one in MnO, and 7 to 25% below PBEsol+U's in four oxides.", "By symmetry, the optical modes are 45Ag + 45Bg, seen in Raman spectra alone; and 47Au + 46Bu, seen in infrared spectra alone.", "Only a few kinds of bond are examined in naming a mode's motion, so it may also stretch others.", "The lines are at their harmonic, transverse frequencies. Stability away from Γ wasn't calculated. Intensities are areas, averaged over directions and for a mole of the formula as it's written. A relative one has the largest as 100, and is null where symmetry forbids the line. Brackets give the direction of the field that is absorbed. Only the main shares of the kinetic energy are given.", "Harmonic stretches of bonds to H lie several per cent above the real ones.", "The remaining notes are on the crystal's structure and ground state.", "In our tests on oxides of divalent Mn or Ni, the gap in r²SCAN with a U was mostly too narrow, by up to 1.8 eV.", "r²SCAN+U can choose the wrong magnetic order, or give one to a crystal that really has none."], "caution": "Some of these results are doubtful; see the notes after them.", "structure": {"cell": {"a": 6.362, "b": 12.742, "c": 9.227, "beta": 106.95}, "sites": [["Cs", "4e", 0.3545, 0.1452, 0.6304], ["Ni", "2a", 0, 0, 0], ["H", "4e", 0.015, 0.681, 0.6491], ["H", "4e", 0.0735, 0.5942, 0.7744], ["H", "4e", 0.0845, 0.1282, 0.2347], ["H", "4e", 0.3145, 0.0976, 0.2079], ["H", "4e", 0.3078, 0.6384, 0.5234], ["H", "4e", 0.333, 0.5581, 0.404], ["S", "4e", 0.2588, 0.6456, 0.1037], ["O", "4e", 0.0122, 0.1071, 0.8313], ["O", "4e", 0.0586, 0.6825, 0.1412], ["O", "4e", 0.158, 0.1112, 0.158], ["O", "4e", 0.1978, 0.5782, 0.9675], ["O", "4e", 0.2942, 0.563, 0.499], ["O", "4e", 0.3864, 0.7374, 0.0786], ["O", "4e", 0.3984, 0.5836, 0.2331]], "relaxed_in": "r²SCAN+U (U = 2.4 eV on Ni)", "starting_structure": "a measured one from the Crystallography Open Database"}, "values": {"infrared_active_lines": 93, "strongest_line_cm-1": 3393, "its_intensity_km_per_mol": 3291, "total_intensity_km_per_mol": 27836, "highest_polar_longitudinal_frequency_cm-1": 3508, "lines": [{"frequency_cm-1": 31, "symmetry": "Au (∥ b)", "relative_intensity": 0, "raman_active": false, "kinetic_energy": "Cs 51%, O 30%"}, {"frequency_cm-1": 33, "symmetry": "Ag", "relative_intensity": null, "raman_active": true, "kinetic_energy": "Cs 70%, O 21%"}, {"frequency_cm-1": 41, "symmetry": "Bu (⊥ b)", "relative_intensity": 0, "raman_active": false, "kinetic_energy": "Cs 55%, O 27%"}, {"frequency_cm-1": 43, "symmetry": "Ag", "relative_intensity": null, "raman_active": true, "kinetic_energy": "Cs 79%"}, {"frequency_cm-1": 45, "symmetry": "Bg", "relative_intensity": null, "raman_active": true, "kinetic_energy": "Cs 83%"}, {"frequency_cm-1": 46, "symmetry": "Au (∥ b)", "relative_intensity": 0, "raman_active": false, "kinetic_energy": "Cs 45%, O 35%"}, {"frequency_cm-1": 50, "symmetry": "Ag", "relative_intensity": null, "raman_active": true, "kinetic_energy": "Cs 82%"}, {"frequency_cm-1": 56, "symmetry": "Bg", "relative_intensity": null, "raman_active": true, "kinetic_energy": "Cs 87%"}, {"frequency_cm-1": 56, "symmetry": "Au (∥ b)", "relative_intensity": 0, "raman_active": false, "kinetic_energy": "O 43%, Cs 38%"}, {"frequency_cm-1": 60, "symmetry": "Bg", "relative_intensity": null, "raman_active": true, "kinetic_energy": "Cs 79%, O 18%"}, {"frequency_cm-1": 63, "symmetry": "Bu (⊥ b)", "relative_intensity": 0, "raman_active": false, "kinetic_energy": "Cs 48%, O 33%"}, {"frequency_cm-1": 70, "symmetry": "Au (∥ b)", "relative_intensity": 0, "raman_active": false, "kinetic_energy": "Cs 43%, O 32%, Ni 18%"}, {"frequency_cm-1": 75, "symmetry": "Bu (⊥ b)", "relative_intensity": 1, "raman_active": false, "kinetic_energy": "Cs 52%, O 28%"}, {"frequency_cm-1": 79, "symmetry": "Bg", "relative_intensity": null, "raman_active": true, "kinetic_energy": "O 66%, Cs 17%"}, {"frequency_cm-1": 83, "symmetry": "Au (∥ b)", "relative_intensity": 0, "raman_active": false, "kinetic_energy": "Cs 49%, O 31%"}, {"frequency_cm-1": 85, "symmetry": "Bu (⊥ b)", "relative_intensity": 0, "raman_active": false, "kinetic_energy": "O 48%, Cs 27%, Ni 18%"}, {"frequency_cm-1": 87, "symmetry": "Ag", "relative_intensity": null, "raman_active": true, "kinetic_energy": "O 63%, S 18%, Cs 17%"}, {"frequency_cm-1": 91, "symmetry": "Au (∥ b)", "relative_intensity": 0, "raman_active": false, "kinetic_energy": "O 55%, Ni 21%"}, {"frequency_cm-1": 92, "symmetry": "Ag", "relative_intensity": null, "raman_active": true, "kinetic_energy": "O 60%, Cs 25%"}, {"frequency_cm-1": 98, "symmetry": "Bg", "relative_intensity": null, "raman_active": true, "kinetic_energy": "O 69%, S 20%", "motion": "shifts SO₄ groups"}, {"frequency_cm-1": 103, "symmetry": "Bu (⊥ b)", "relative_intensity": 1, "raman_active": false, "kinetic_energy": "O 63%, Cs 15%"}, {"frequency_cm-1": 107, "symmetry": "Au (∥ b)", "relative_intensity": 0, "raman_active": false, "kinetic_energy": "O 80%"}, {"frequency_cm-1": 109, "symmetry": "Bg", "relative_intensity": null, "raman_active": true, "kinetic_energy": "O 72%, S 24%", "motion": "shifts SO₄ groups"}, {"frequency_cm-1": 111, "symmetry": "Ag", "relative_intensity": null, "raman_active": true, "kinetic_energy": "O 72%, S 20%", "motion": "shifts SO₄ groups"}, {"frequency_cm-1": 117, "symmetry": "Ag", "relative_intensity": null, "raman_active": true, "kinetic_energy": "O 77%"}, {"frequency_cm-1": 119, "symmetry": "Bu (⊥ b)", "relative_intensity": 0, "raman_active": false, "kinetic_energy": "O 70%"}, {"frequency_cm-1": 123, "symmetry": "Bg", "relative_intensity": null, "raman_active": true, "kinetic_energy": "O 81%"}, {"frequency_cm-1": 125, "symmetry": "Bg", "relative_intensity": null, "raman_active": true, "kinetic_energy": "O 83%"}, {"frequency_cm-1": 126, "symmetry": "Bu (⊥ b)", "relative_intensity": 1, "raman_active": false, "kinetic_energy": "O 73%"}, {"frequency_cm-1": 128, "symmetry": "Au (∥ b)", "relative_intensity": 0, "raman_active": false, "kinetic_energy": "O 78%"}, {"frequency_cm-1": 129, "symmetry": "Ag", "relative_intensity": null, "raman_active": true, "kinetic_energy": "O 90%", "motion": "turns SO₄ groups"}, {"frequency_cm-1": 135, "symmetry": "Ag", "relative_intensity": null, "raman_active": true, "kinetic_energy": "O 92%", "motion": "turns SO₄ groups"}, {"frequency_cm-1": 137, "symmetry": "Bu (⊥ b)", "relative_intensity": 0, "raman_active": false, "kinetic_energy": "O 78%"}, {"frequency_cm-1": 141, "symmetry": "Au (∥ b)", "relative_intensity": 2, "raman_active": false, "kinetic_energy": "O 63%, Ni 24%"}, {"frequency_cm-1": 142, "symmetry": "Bg", "relative_intensity": null, "raman_active": true, "kinetic_energy": "O 92%"}, {"frequency_cm-1": 149, "symmetry": "Bg", "relative_intensity": null, "raman_active": true, "kinetic_energy": "O 90%", "motion": "shifts H₂O groups"}, {"frequency_cm-1": 150, "symmetry": "Bu (⊥ b)", "relative_intensity": 0, "raman_active": false, "kinetic_energy": "O 73%, Ni 17%"}, {"frequency_cm-1": 151, "symmetry": "Ag", "relative_intensity": null, "raman_active": true, "kinetic_energy": "O 89%", "motion": "shifts H₂O groups"}, {"frequency_cm-1": 155, "symmetry": "Bu (⊥ b)", "relative_intensity": 4, "raman_active": false, "kinetic_energy": "O 61%, Ni 29%"}, {"frequency_cm-1": 155, "symmetry": "Au (∥ b)", "relative_intensity": 0, "raman_active": false, "kinetic_energy": "O 53%, Ni 33%"}, {"frequency_cm-1": 160, "symmetry": "Au (∥ b)", "relative_intensity": 0, "raman_active": false, "kinetic_energy": "O 92%", "motion": "turns SO₄ groups"}, {"frequency_cm-1": 173, "symmetry": "Ag", "relative_intensity": null, "raman_active": true, "kinetic_energy": "O 90%", "motion": "shifts H₂O groups"}, {"frequency_cm-1": 174, "symmetry": "Bg", "relative_intensity": null, "raman_active": true, "kinetic_energy": "O 89%", "motion": "shifts H₂O groups"}, {"frequency_cm-1": 177, "symmetry": "Bg", "relative_intensity": null, "raman_active": true, "kinetic_energy": "O 94%", "motion": "shifts H₂O groups"}, {"frequency_cm-1": 182, "symmetry": "Ag", "relative_intensity": null, "raman_active": true, "kinetic_energy": "O 94%", "motion": "shifts H₂O groups"}, {"frequency_cm-1": 186, "symmetry": "Au (∥ b)", "relative_intensity": 0, "raman_active": false, "kinetic_energy": "O 88%", "motion": "shifts H₂O groups"}, {"frequency_cm-1": 186, "symmetry": "Bu (⊥ b)", "relative_intensity": 0, "raman_active": false, "kinetic_energy": "O 89%", "motion": "shifts H₂O groups"}, {"frequency_cm-1": 190, "symmetry": "Au (∥ b)", "relative_intensity": 2, "raman_active": false, "kinetic_energy": "O 82%", "motion": "shifts H₂O groups"}, {"frequency_cm-1": 192, "symmetry": "Bu (⊥ b)", "relative_intensity": 0, "raman_active": false, "kinetic_energy": "O 78%", "motion": "shifts H₂O groups"}, {"frequency_cm-1": 214, "symmetry": "Bu (⊥ b)", "relative_intensity": 0, "raman_active": false, "kinetic_energy": "O 84%", "motion": "shifts H₂O groups"}, {"frequency_cm-1": 216, "symmetry": "Au (∥ b)", "relative_intensity": 0, "raman_active": false, "kinetic_energy": "O 76%, Ni 16%", "motion": "shifts H₂O groups"}, {"frequency_cm-1": 237, "symmetry": "Bg", "relative_intensity": null, "raman_active": true, "kinetic_energy": "O 89%", "motion": "shifts H₂O groups"}, {"frequency_cm-1": 242, "symmetry": "Ag", "relative_intensity": null, "raman_active": true, "kinetic_energy": "O 89%", "motion": "shifts H₂O groups"}, {"frequency_cm-1": 246, "symmetry": "Ag", "relative_intensity": null, "raman_active": true, "kinetic_energy": "O 87%", "motion": "shifts H₂O groups"}, {"frequency_cm-1": 249, "symmetry": "Au (∥ b)", "relative_intensity": 0, "raman_active": false, "kinetic_energy": "O 78%", "motion": "shifts H₂O groups"}, {"frequency_cm-1": 253, "symmetry": "Bu (⊥ b)", "relative_intensity": 3, "raman_active": false, "kinetic_energy": "O 81%", "motion": "shifts H₂O groups"}, {"frequency_cm-1": 254, "symmetry": "Bg", "relative_intensity": null, "raman_active": true, "kinetic_energy": "O 89%", "motion": "shifts H₂O groups"}, {"frequency_cm-1": 256, "symmetry": "Au (∥ b)", "relative_intensity": 0, "raman_active": false, "kinetic_energy": "O 84%", "motion": "shifts H₂O groups"}, {"frequency_cm-1": 258, "symmetry": "Bu (⊥ b)", "relative_intensity": 0, "raman_active": false, "kinetic_energy": "O 79%", "motion": "shifts H₂O groups"}, {"frequency_cm-1": 261, "symmetry": "Bu (⊥ b)", "relative_intensity": 2, "raman_active": false, "kinetic_energy": "O 78%", "motion": "shifts H₂O groups"}, {"frequency_cm-1": 266, "symmetry": "Ag", "relative_intensity": null, "raman_active": true, "kinetic_energy": "O 89%", "motion": "shifts H₂O groups"}, {"frequency_cm-1": 273, "symmetry": "Au (∥ b)", "relative_intensity": 0, "raman_active": false, "kinetic_energy": "O 78%", "motion": "shifts H₂O groups"}, {"frequency_cm-1": 275, "symmetry": "Bg", "relative_intensity": null, "raman_active": true, "kinetic_energy": "O 87%", "motion": "shifts H₂O groups"}, {"frequency_cm-1": 317, "symmetry": "Bg", "relative_intensity": null, "raman_active": true, "kinetic_energy": "O 89%", "motion": "shifts H₂O groups"}, {"frequency_cm-1": 319, "symmetry": "Ag", "relative_intensity": null, "raman_active": true, "kinetic_energy": "O 90%", "motion": "shifts H₂O groups"}, {"frequency_cm-1": 332, "symmetry": "Ag", "relative_intensity": null, "raman_active": true, "kinetic_energy": "O 91%", "motion": "shifts H₂O groups"}, {"frequency_cm-1": 346, "symmetry": "Bg", "relative_intensity": null, "raman_active": true, "kinetic_energy": "O 92%", "motion": "shifts H₂O groups"}, {"frequency_cm-1": 367, "symmetry": "Au (∥ b)", "relative_intensity": 0, "raman_active": false, "kinetic_energy": "O 69%, Ni 24%", "motion": "shifts H₂O groups"}, {"frequency_cm-1": 370, "symmetry": "Bu (⊥ b)", "relative_intensity": 0, "raman_active": false, "kinetic_energy": "O 67%, Ni 25%", "motion": "shifts H₂O groups"}, {"frequency_cm-1": 381, "symmetry": "Bu (⊥ b)", "relative_intensity": 0, "raman_active": false, "kinetic_energy": "O 66%, Ni 28%", "motion": "shifts H₂O groups"}, {"frequency_cm-1": 383, "symmetry": "Au (∥ b)", "relative_intensity": 1, "raman_active": false, "kinetic_energy": "O 67%, Ni 27%", "motion": "shifts H₂O groups"}, {"frequency_cm-1": 399, "symmetry": "Bg", "relative_intensity": null, "raman_active": true, "kinetic_energy": "O 92%", "motion": "shifts H₂O groups"}, {"frequency_cm-1": 402, "symmetry": "Ag", "relative_intensity": null, "raman_active": true, "kinetic_energy": "O 92%", "motion": "shifts H₂O groups"}, {"frequency_cm-1": 412, "symmetry": "Bu (⊥ b)", "relative_intensity": 2, "raman_active": false, "kinetic_energy": "O 66%, Ni 26%", "motion": "shifts H₂O groups"}, {"frequency_cm-1": 415, "symmetry": "Au (∥ b)", "relative_intensity": 0, "raman_active": false, "kinetic_energy": "O 66%, Ni 27%", "motion": "shifts H₂O groups"}, {"frequency_cm-1": 434, "symmetry": "Au (∥ b)", "relative_intensity": 0, "raman_active": false, "kinetic_energy": "O 96%", "motion": "bends SO₄ groups"}, {"frequency_cm-1": 438, "symmetry": "Bu (⊥ b)", "relative_intensity": 0, "raman_active": false, "kinetic_energy": "O 94%", "motion": "bends SO₄ groups"}, {"frequency_cm-1": 438, "symmetry": "Bg", "relative_intensity": null, "raman_active": true, "kinetic_energy": "O 99%", "motion": "bends SO₄ groups"}, {"frequency_cm-1": 442, "symmetry": "Ag", "relative_intensity": null, "raman_active": true, "kinetic_energy": "O 99%", "motion": "bends SO₄ groups"}, {"frequency_cm-1": 454, "symmetry": "Ag", "relative_intensity": null, "raman_active": true, "kinetic_energy": "O 99%", "motion": "bends SO₄ groups"}, {"frequency_cm-1": 456, "symmetry": "Bu (⊥ b)", "relative_intensity": 0, "raman_active": false, "kinetic_energy": "O 98%", "motion": "bends SO₄ groups"}, {"frequency_cm-1": 461, "symmetry": "Au (∥ b)", "relative_intensity": 0, "raman_active": false, "kinetic_energy": "O 91%", "motion": "bends SO₄ groups"}, {"frequency_cm-1": 467, "symmetry": "Bg", "relative_intensity": null, "raman_active": true, "kinetic_energy": "O 98%", "motion": "bends SO₄ groups"}, {"frequency_cm-1": 558, "symmetry": "Bu (⊥ b)", "relative_intensity": 1, "raman_active": false, "kinetic_energy": "H 75%, O 18%", "motion": "turns H₂O groups"}, {"frequency_cm-1": 560, "symmetry": "Au (∥ b)", "relative_intensity": 4, "raman_active": false, "kinetic_energy": "H 78%, O 19%", "motion": "turns H₂O groups"}, {"frequency_cm-1": 585, "symmetry": "Ag", "relative_intensity": null, "raman_active": true, "kinetic_energy": "O 52%, H 31%, S 17%", "motion": "bends SO₄ groups"}, {"frequency_cm-1": 593, "symmetry": "Bg", "relative_intensity": null, "raman_active": true, "kinetic_energy": "O 55%, H 31%", "motion": "bends SO₄ groups"}, {"frequency_cm-1": 595, "symmetry": "Bu (⊥ b)", "relative_intensity": 3, "raman_active": false, "kinetic_energy": "O 70%, S 19%", "motion": "bends SO₄ groups"}, {"frequency_cm-1": 596, "symmetry": "Au (∥ b)", "relative_intensity": 0, "raman_active": false, "kinetic_energy": "O 73%, S 21%", "motion": "bends SO₄ groups"}, {"frequency_cm-1": 599, "symmetry": "Ag", "relative_intensity": null, "raman_active": true, "kinetic_energy": "O 47%, H 40%", "motion": "bends SO₄ groups"}, {"frequency_cm-1": 601, "symmetry": "Bg", "relative_intensity": null, "raman_active": true, "kinetic_energy": "O 49%, H 37%", "motion": "bends SO₄ groups"}, {"frequency_cm-1": 609, "symmetry": "Au (∥ b)", "relative_intensity": 0, "raman_active": false, "kinetic_energy": "O 67%, S 18%, H 16%", "motion": "bends SO₄ groups"}, {"frequency_cm-1": 609, "symmetry": "Bg", "relative_intensity": null, "raman_active": true, "kinetic_energy": "O 61%, H 23%, S 16%", "motion": "bends SO₄ groups"}, {"frequency_cm-1": 613, "symmetry": "Bu (⊥ b)", "relative_intensity": 0, "raman_active": false, "kinetic_energy": "O 71%, S 19%", "motion": "bends SO₄ groups"}, {"frequency_cm-1": 615, "symmetry": "Au (∥ b)", "relative_intensity": 2, "raman_active": false, "kinetic_energy": "O 70%, S 19%", "motion": "bends SO₄ groups"}, {"frequency_cm-1": 616, "symmetry": "Ag", "relative_intensity": null, "raman_active": true, "kinetic_energy": "O 71%, S 19%", "motion": "bends SO₄ groups"}, {"frequency_cm-1": 618, "symmetry": "Bg", "relative_intensity": null, "raman_active": true, "kinetic_energy": "O 55%, H 30%", "motion": "bends SO₄ groups"}, {"frequency_cm-1": 619, "symmetry": "Ag", "relative_intensity": null, "raman_active": true, "kinetic_energy": "O 54%, H 32%", "motion": "bends SO₄ groups"}, {"frequency_cm-1": 620, "symmetry": "Bu (⊥ b)", "relative_intensity": 3, "raman_active": false, "kinetic_energy": "O 69%, S 17%", "motion": "bends SO₄ groups"}, {"frequency_cm-1": 641, "symmetry": "Au (∥ b)", "relative_intensity": 6, "raman_active": false, "kinetic_energy": "H 82%", "motion": "turns H₂O groups"}, {"frequency_cm-1": 641, "symmetry": "Bu (⊥ b)", "relative_intensity": 8, "raman_active": false, "kinetic_energy": "H 88%", "motion": "turns H₂O groups"}, {"frequency_cm-1": 646, "symmetry": "Ag", "relative_intensity": null, "raman_active": true, "kinetic_energy": "H 92%", "motion": "turns H₂O groups"}, {"frequency_cm-1": 647, "symmetry": "Bg", "relative_intensity": null, "raman_active": true, "kinetic_energy": "H 85%", "motion": "turns H₂O groups"}, {"frequency_cm-1": 657, "symmetry": "Ag", "relative_intensity": null, "raman_active": true, "kinetic_energy": "H 90%", "motion": "turns H₂O groups"}, {"frequency_cm-1": 660, "symmetry": "Bg", "relative_intensity": null, "raman_active": true, "kinetic_energy": "H 89%", "motion": "turns H₂O groups"}, {"frequency_cm-1": 667, "symmetry": "Au (∥ b)", "relative_intensity": 0, "raman_active": false, "kinetic_energy": "H 92%", "motion": "turns H₂O groups"}, {"frequency_cm-1": 671, "symmetry": "Bu (⊥ b)", "relative_intensity": 9, "raman_active": false, "kinetic_energy": "H 92%", "motion": "turns H₂O groups"}, {"frequency_cm-1": 751, "symmetry": "Ag", "relative_intensity": null, "raman_active": true, "kinetic_energy": "H 92%", "motion": "turns H₂O groups"}, {"frequency_cm-1": 754, "symmetry": "Au (∥ b)", "relative_intensity": 16, "raman_active": false, "kinetic_energy": "H 93%", "motion": "turns H₂O groups"}, {"frequency_cm-1": 760, "symmetry": "Bu (⊥ b)", "relative_intensity": 2, "raman_active": false, "kinetic_energy": "H 91%", "motion": "turns H₂O groups"}, {"frequency_cm-1": 761, "symmetry": "Bg", "relative_intensity": null, "raman_active": true, "kinetic_energy": "H 90%", "motion": "turns H₂O groups"}, {"frequency_cm-1": 810, "symmetry": "Bu (⊥ b)", "relative_intensity": 11, "raman_active": false, "kinetic_energy": "H 93%", "motion": "turns H₂O groups"}, {"frequency_cm-1": 811, "symmetry": "Au (∥ b)", "relative_intensity": 0, "raman_active": false, "kinetic_energy": "H 93%", "motion": "turns H₂O groups"}, {"frequency_cm-1": 815, "symmetry": "Ag", "relative_intensity": null, "raman_active": true, "kinetic_energy": "H 97%", "motion": "turns H₂O groups"}, {"frequency_cm-1": 815, "symmetry": "Bg", "relative_intensity": null, "raman_active": true, "kinetic_energy": "H 95%", "motion": "turns H₂O groups"}, {"frequency_cm-1": 827, "symmetry": "Au (∥ b)", "relative_intensity": 0, "raman_active": false, "kinetic_energy": "H 96%", "motion": "turns H₂O groups"}, {"frequency_cm-1": 832, "symmetry": "Bg", "relative_intensity": null, "raman_active": true, "kinetic_energy": "H 95%", "motion": "turns H₂O groups"}, {"frequency_cm-1": 838, "symmetry": "Bu (⊥ b)", "relative_intensity": 9, "raman_active": false, "kinetic_energy": "H 94%", "motion": "turns H₂O groups"}, {"frequency_cm-1": 838, "symmetry": "Ag", "relative_intensity": null, "raman_active": true, "kinetic_energy": "H 94%", "motion": "turns H₂O groups"}, {"frequency_cm-1": 844, "symmetry": "Ag", "relative_intensity": null, "raman_active": true, "kinetic_energy": "H 93%", "motion": "turns H₂O groups"}, {"frequency_cm-1": 845, "symmetry": "Bg", "relative_intensity": null, "raman_active": true, "kinetic_energy": "H 95%", "motion": "turns H₂O groups"}, {"frequency_cm-1": 849, "symmetry": "Bu (⊥ b)", "relative_intensity": 4, "raman_active": false, "kinetic_energy": "H 94%", "motion": "turns H₂O groups"}, {"frequency_cm-1": 850, "symmetry": "Au (∥ b)", "relative_intensity": 1, "raman_active": false, "kinetic_energy": "H 94%", "motion": "turns H₂O groups"}, {"frequency_cm-1": 893, "symmetry": "Ag", "relative_intensity": null, "raman_active": true, "kinetic_energy": "H 96%", "motion": "turns H₂O groups"}, {"frequency_cm-1": 896, "symmetry": "Bu (⊥ b)", "relative_intensity": 0, "raman_active": false, "kinetic_energy": "H 96%", "motion": "turns H₂O groups"}, {"frequency_cm-1": 902, "symmetry": "Bg", "relative_intensity": null, "raman_active": true, "kinetic_energy": "H 94%", "motion": "turns H₂O groups"}, {"frequency_cm-1": 908, "symmetry": "Ag", "relative_intensity": null, "raman_active": true, "kinetic_energy": "H 95%", "motion": "turns H₂O groups"}, {"frequency_cm-1": 909, "symmetry": "Au (∥ b)", "relative_intensity": 0, "raman_active": false, "kinetic_energy": "H 95%", "motion": "turns H₂O groups"}, {"frequency_cm-1": 910, "symmetry": "Bg", "relative_intensity": null, "raman_active": true, "kinetic_energy": "H 96%", "motion": "turns H₂O groups"}, {"frequency_cm-1": 914, "symmetry": "Au (∥ b)", "relative_intensity": 1, "raman_active": false, "kinetic_energy": "H 93%", "motion": "turns H₂O groups"}, {"frequency_cm-1": 923, "symmetry": "Bu (⊥ b)", "relative_intensity": 6, "raman_active": false, "kinetic_energy": "H 94%", "motion": "turns H₂O groups"}, {"frequency_cm-1": 977, "symmetry": "Bu (⊥ b)", "relative_intensity": 2, "raman_active": false, "kinetic_energy": "O 99%", "motion": "stretches S–O symmetrically"}, {"frequency_cm-1": 977, "symmetry": "Au (∥ b)", "relative_intensity": 0, "raman_active": false, "kinetic_energy": "O 98%", "motion": "stretches S–O symmetrically"}, {"frequency_cm-1": 977, "symmetry": "Ag", "relative_intensity": null, "raman_active": true, "kinetic_energy": "O 99%", "motion": "stretches S–O symmetrically"}, {"frequency_cm-1": 978, "symmetry": "Bg", "relative_intensity": null, "raman_active": true, "kinetic_energy": "O 98%", "motion": "stretches S–O symmetrically"}, {"frequency_cm-1": 1070, "symmetry": "Ag", "relative_intensity": null, "raman_active": true, "kinetic_energy": "O 53%, S 45%", "motion": "stretches S–O antisymmetrically"}, {"frequency_cm-1": 1070, "symmetry": "Au (∥ b)", "relative_intensity": 8, "raman_active": false, "kinetic_energy": "O 53%, S 45%", "motion": "stretches S–O antisymmetrically"}, {"frequency_cm-1": 1071, "symmetry": "Bg", "relative_intensity": null, "raman_active": true, "kinetic_energy": "O 54%, S 45%", "motion": "stretches S–O antisymmetrically"}, {"frequency_cm-1": 1075, "symmetry": "Bu (⊥ b)", "relative_intensity": 48, "raman_active": false, "kinetic_energy": "O 53%, S 45%", "motion": "stretches S–O antisymmetrically"}, {"frequency_cm-1": 1090, "symmetry": "Ag", "relative_intensity": null, "raman_active": true, "kinetic_energy": "O 54%, S 44%", "motion": "stretches S–O antisymmetrically"}, {"frequency_cm-1": 1098, "symmetry": "Bu (⊥ b)", "relative_intensity": 43, "raman_active": false, "kinetic_energy": "O 54%, S 45%", "motion": "stretches S–O antisymmetrically"}, {"frequency_cm-1": 1112, "symmetry": "Au (∥ b)", "relative_intensity": 31, "raman_active": false, "kinetic_energy": "O 54%, S 44%", "motion": "stretches S–O antisymmetrically"}, {"frequency_cm-1": 1113, "symmetry": "Bg", "relative_intensity": null, "raman_active": true, "kinetic_energy": "O 54%, S 44%", "motion": "stretches S–O antisymmetrically"}, {"frequency_cm-1": 1126, "symmetry": "Bu (⊥ b)", "relative_intensity": 21, "raman_active": false, "kinetic_energy": "O 54%, S 45%", "motion": "stretches S–O antisymmetrically"}, {"frequency_cm-1": 1128, "symmetry": "Au (∥ b)", "relative_intensity": 13, "raman_active": false, "kinetic_energy": "O 54%, S 45%", "motion": "stretches S–O antisymmetrically"}, {"frequency_cm-1": 1132, "symmetry": "Ag", "relative_intensity": null, "raman_active": true, "kinetic_energy": "O 54%, S 45%", "motion": "stretches S–O antisymmetrically"}, {"frequency_cm-1": 1158, "symmetry": "Bg", "relative_intensity": null, "raman_active": true, "kinetic_energy": "O 54%, S 45%", "motion": "stretches S–O antisymmetrically"}, {"frequency_cm-1": 1637, "symmetry": "Au (∥ b)", "relative_intensity": 0, "raman_active": false, "kinetic_energy": "H 94%", "motion": "bends H₂O groups"}, {"frequency_cm-1": 1638, "symmetry": "Bu (⊥ b)", "relative_intensity": 4, "raman_active": false, "kinetic_energy": "H 94%", "motion": "bends H₂O groups"}, {"frequency_cm-1": 1638, "symmetry": "Ag", "relative_intensity": null, "raman_active": true, "kinetic_energy": "H 94%", "motion": "bends H₂O groups"}, {"frequency_cm-1": 1640, "symmetry": "Bg", "relative_intensity": null, "raman_active": true, "kinetic_energy": "H 94%", "motion": "bends H₂O groups"}, {"frequency_cm-1": 1672, "symmetry": "Bu (⊥ b)", "relative_intensity": 5, "raman_active": false, "kinetic_energy": "H 93%", "motion": "bends H₂O groups"}, {"frequency_cm-1": 1673, "symmetry": "Ag", "relative_intensity": null, "raman_active": true, "kinetic_energy": "H 93%", "motion": "bends H₂O groups"}, {"frequency_cm-1": 1673, "symmetry": "Au (∥ b)", "relative_intensity": 5, "raman_active": false, "kinetic_energy": "H 93%", "motion": "bends H₂O groups"}, {"frequency_cm-1": 1675, "symmetry": "Bg", "relative_intensity": null, "raman_active": true, "kinetic_energy": "H 93%", "motion": "bends H₂O groups"}, {"frequency_cm-1": 1687, "symmetry": "Ag", "relative_intensity": null, "raman_active": true, "kinetic_energy": "H 93%", "motion": "bends H₂O groups"}, {"frequency_cm-1": 1688, "symmetry": "Au (∥ b)", "relative_intensity": 2, "raman_active": false, "kinetic_energy": "H 93%", "motion": "bends H₂O groups"}, {"frequency_cm-1": 1688, "symmetry": "Bu (⊥ b)", "relative_intensity": 4, "raman_active": false, "kinetic_energy": "H 93%", "motion": "bends H₂O groups"}, {"frequency_cm-1": 1690, "symmetry": "Bg", "relative_intensity": null, "raman_active": true, "kinetic_energy": "H 93%", "motion": "bends H₂O groups"}, {"frequency_cm-1": 3348, "symmetry": "Au (∥ b)", "relative_intensity": 66, "raman_active": false, "kinetic_energy": "H 94%", "motion": "stretches O–H"}, {"frequency_cm-1": 3350, "symmetry": "Bu (⊥ b)", "relative_intensity": 24, "raman_active": false, "kinetic_energy": "H 94%", "motion": "stretches O–H"}, {"frequency_cm-1": 3350, "symmetry": "Ag", "relative_intensity": null, "raman_active": true, "kinetic_energy": "H 94%", "motion": "stretches O–H"}, {"frequency_cm-1": 3355, "symmetry": "Bg", "relative_intensity": null, "raman_active": true, "kinetic_energy": "H 94%", "motion": "stretches O–H"}, {"frequency_cm-1": 3356, "symmetry": "Ag", "relative_intensity": null, "raman_active": true, "kinetic_energy": "H 95%", "motion": "stretches O–H"}, {"frequency_cm-1": 3359, "symmetry": "Au (∥ b)", "relative_intensity": 0, "raman_active": false, "kinetic_energy": "H 95%", "motion": "stretches O–H"}, {"frequency_cm-1": 3360, "symmetry": "Bu (⊥ b)", "relative_intensity": 78, "raman_active": false, "kinetic_energy": "H 95%", "motion": "stretches O–H"}, {"frequency_cm-1": 3361, "symmetry": "Bg", "relative_intensity": null, "raman_active": true, "kinetic_energy": "H 95%", "motion": "stretches O–H"}, {"frequency_cm-1": 3378, "symmetry": "Au (∥ b)", "relative_intensity": 54, "raman_active": false, "kinetic_energy": "H 96%", "motion": "stretches O–H symmetrically"}, {"frequency_cm-1": 3385, "symmetry": "Bu (⊥ b)", "relative_intensity": 6, "raman_active": false, "kinetic_energy": "H 94%", "motion": "stretches O–H"}, {"frequency_cm-1": 3385, "symmetry": "Ag", "relative_intensity": null, "raman_active": true, "kinetic_energy": "H 92%", "motion": "stretches O–H antisymmetrically"}, {"frequency_cm-1": 3393, "symmetry": "Bu (⊥ b)", "relative_intensity": 100, "raman_active": false, "kinetic_energy": "H 93%", "motion": "stretches O–H"}, {"frequency_cm-1": 3397, "symmetry": "Bg", "relative_intensity": null, "raman_active": true, "kinetic_energy": "H 94%", "motion": "stretches O–H"}, {"frequency_cm-1": 3399, "symmetry": "Ag", "relative_intensity": null, "raman_active": true, "kinetic_energy": "H 94%", "motion": "stretches O–H"}, {"frequency_cm-1": 3404, "symmetry": "Au (∥ b)", "relative_intensity": 48, "raman_active": false, "kinetic_energy": "H 93%", "motion": "stretches O–H antisymmetrically"}, {"frequency_cm-1": 3436, "symmetry": "Bg", "relative_intensity": null, "raman_active": true, "kinetic_energy": "H 94%", "motion": "stretches O–H"}, {"frequency_cm-1": 3452, "symmetry": "Ag", "relative_intensity": null, "raman_active": true, "kinetic_energy": "H 93%", "motion": "stretches O–H"}, {"frequency_cm-1": 3453, "symmetry": "Bu (⊥ b)", "relative_intensity": 93, "raman_active": false, "kinetic_energy": "H 93%", "motion": "stretches O–H"}, {"frequency_cm-1": 3453, "symmetry": "Bg", "relative_intensity": null, "raman_active": true, "kinetic_energy": "H 93%", "motion": "stretches O–H"}, {"frequency_cm-1": 3456, "symmetry": "Au (∥ b)", "relative_intensity": 1, "raman_active": false, "kinetic_energy": "H 93%", "motion": "stretches O–H"}, {"frequency_cm-1": 3465, "symmetry": "Bu (⊥ b)", "relative_intensity": 61, "raman_active": false, "kinetic_energy": "H 95%", "motion": "stretches O–H"}, {"frequency_cm-1": 3475, "symmetry": "Ag", "relative_intensity": null, "raman_active": true, "kinetic_energy": "H 95%", "motion": "stretches O–H"}, {"frequency_cm-1": 3476, "symmetry": "Au (∥ b)", "relative_intensity": 5, "raman_active": false, "kinetic_energy": "H 94%", "motion": "stretches O–H"}, {"frequency_cm-1": 3487, "symmetry": "Bg", "relative_intensity": null, "raman_active": true, "kinetic_energy": "H 94%", "motion": "stretches O–H"}]}, "ground_state": {"method": "r²SCAN+U", "program": "dft", "energy_above_hull_meV_per_atom": 0, "magnetic_order": "ferromagnetic", "kind_of_order_is_decided_in_this_method": false}, "notes_on_the_results": {"notes": ["The second strongest line, at 3453 cm⁻¹, is 93% as strong as the strongest, so a small error could make them change places.", "The Born charges, as means over directions and each element's atoms, are 1.31 for Cs, 1.96 for Ni, 0.62 for H, 3.39 for S and −1.34 for O. A line's dipole needn't follow from the mean Born charges, since their principal values run from 0.24 to 1.33 for H and from −2.45 to −0.78 for O.", "The remaining notes are on the crystal's structure and ground state.", "The magnetic order is undecided, since the lowest states are too close to rank with confidence."]}, "run_times": {"this_property": ["r²SCAN+U finite-difference Γ-point phonons with their ground state (62 atoms, 12 k-points, spin-polarised): 39 min on 16 vCPUs (Intel Xeon).", "r²SCAN+U single point with Berry-phase polarisation, 94 runs (62 atoms, 24 k-points, spin-polarised): 31 s to 2.6 min each on 16 vCPUs, summing to 2.4 h.", "HSE06 single point (62 atoms, 6 k-points, spin-polarised): 43 s on 16 vCPUs (AMD EPYC).", "HSE06 DFPT permittivity and Born charges with their ground state (62 atoms, 6 k-points, further k-points of its own for the field's response, spin-polarised): 12 min on 32 vCPUs (Intel Xeon).", "Together these used 56 vCPU-hours."]}}